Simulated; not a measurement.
{"formula": "MgZr2TaN4", "space_group": "P2/m", "property": "electric field gradients and quadrupole couplings", "method": {"name": "r²SCAN", "program": "dft", "known_error": "In our tests on 74 crystals, 83 quadrupole couplings of various elements lay typically 10% from the measured ones, and within 25% four times in five, though small ones can be far off."}, "notes": ["The gradients are for atoms at rest. Vzz is the tensor's principal value of largest size. A coupling is the size of eQVzz/h, for the isotope's tabulated quadrupole moment Q (Stone, IAEA, INDC(NDS)-0833, 2021). A site's number counts its element's sites in the structure's order.", "Spin–orbit coupling is left out, which can move the gradients at and beside Ta. In our tests it moved some heavy elements' by next to nothing, and Bi's in Bi₂Se₃ by over half."], "caution": "Some of these results are doubtful; see the notes after them.", "structure": {"cell": {"a": 5.447, "b": 3.168, "c": 5.494, "beta": 109.39}, "sites": [["Mg", "1a", 0, 0, 0], ["Zr", "1e", 0.5, 0.5, 0], ["Zr", "1g", 0.5, 0, 0.5], ["Ta", "1f", 0, 0.5, 0.5], ["N", "2m", 0.2347, 0, 0.7464], ["N", "2n", 0.2413, 0.5, 0.2523]], "relaxed_in": "r²SCAN", "starting_structure": "a calculated one from the Alexandria database"}, "values": {"sites": {"Mg": {"Vzz_1e21_V_per_m2": 0.14, "asymmetry": 0.9, "isotope": "25Mg", "quadrupole_coupling_size_MHz": 0.683, "highest_NQR_line_MHz": 0.184}, "Zr1": {"Vzz_1e21_V_per_m2": -1.22, "asymmetry": 0.13, "isotope": "91Zr", "quadrupole_coupling_size_MHz": 5.2, "highest_NQR_line_MHz": 1.56}, "Zr2": {"Vzz_1e21_V_per_m2": 1.34, "asymmetry": 0.6, "isotope": "91Zr", "quadrupole_coupling_size_MHz": 5.69, "highest_NQR_line_MHz": 1.61}, "Ta": {"Vzz_1e21_V_per_m2": -6.95, "asymmetry": 0.07, "isotope": "181Ta", "quadrupole_coupling_size_MHz": 533, "highest_NQR_line_MHz": 114}, "N1": {"Vzz_1e21_V_per_m2": -0.2, "asymmetry": 0.19, "Vzz_axis": "along its bonds to Mg and Zr", "isotope": "14N", "quadrupole_coupling_size_MHz": 0.101, "highest_NQR_line_MHz": 0.08}, "N2": {"Vzz_1e21_V_per_m2": 0.08, "asymmetry": 0.11, "Vzz_axis": "at 89° to its shortest bond (to Ta)", "isotope": "14N", "quadrupole_coupling_size_MHz": 0.039, "highest_NQR_line_MHz": 0.03}}}, "ground_state": {"method": "r²SCAN", "program": "dft", "energy_above_hull_meV_per_atom": 93, "magnetic_order": "none"}, "notes_on_the_results": {"notes": ["At N1, a coarser mesh of k-points changes the gradient by 14%.", "At N2, a coarser mesh of k-points changes the gradient by 11%.", "By Löwdin's projections, N1's p orbital along the axis of Vzz holds 1.48 electrons, and the two across it 1.44 each on average; N2's p orbital along the axis of Vzz holds 1.49 electrons, and the two across it 1.48 each on average. These counts move charge from anions to cations, so they compare only between sites with like neighbours, and to about 0.03 electron. In our tests an imbalance of under 0.2 electron followed the gradient poorly.", "At Mg, Zr1, Zr2 and Ta, a coarser mesh of k-points may change the gradient by up to a quarter, or by 0.04 × 10²¹ V/m² where it is small.", "Where the asymmetry is near 1, Vzz's sign and axis say little."]}, "run_times": {"this_property": ["r²SCAN single point with electric field gradients, 2 runs (8 atoms): 8 s (1,920 k-points) and 12 s (4,290 k-points) on 16 vCPUs (AMD EPYC).", "r²SCAN single point (8 atoms, 960 k-points): 19 s on 16 vCPUs (Intel Xeon).", "Together these used 10 vCPU-minutes."]}}